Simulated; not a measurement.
{"material": "amorphous In₅₀Zn₅₀ oxide", "family": "amorphous oxide semiconductors", "design": {"base": "Zn", "second": "In", "second_percent": 50, "third": null, "third_percent": 0, "fourth": null, "fourth_percent": 0}, "nominal_atomic_percent": {"In": 22.22, "O": 55.56, "Zn": 22.22}, "method": "One cell of this glass, which learned potentials quenched from the melt and DFT then relaxed. One cell's values scatter about the glass's. Springs kept the hot anions from pairing. So fast a quench leaves more disorder than a real glass has, and the composition may really crystallise or unmix. VASP then calculated the cells in r²SCAN+rVV10 at one k-point, without spin. A cell counts as relaxed if no force is over 0.15 eV/Å. A learned potential proposes how the ions follow a strain or a field, and directions in which it slides are pinned. That can leave one cell's modulus a fifth too high. The moduli are Voigt's averages, an upper bound. Neighbours are counted within 1.32 times the cation's usual distance to its three nearest anions, and their means are over the cations. The mean bond length averages each kind of bond's median. The formation energy is from the elements' crystals and molecules, whose runs had their own cutoff and k-meshes, with no correction. The electrons' responses are plain r²SCAN's. The spectrum is of independent electrons on a finer mesh, with the empty bands raised by HSE06's shift. Tauc's line is fitted where α is 30,000 to 200,000 per cm, and no gap is given where it ends well below the cells' lowest transitions. The index is at 633 nm, from ε∞ in a finite field, with that spectrum's dispersion.", "check_against_measurements": {"summary": "Against measurements on dense films and bulk glasses of oxides and oxynitrides, this method's mean error, and its root-mean-square error in a change, were: density 1% low and 5% (45 cases); Young's modulus 18% low and 21% (29 cases); index 1% high and 3% (34 cases); dielectric constant κ 3% low and 37% (76 cases); Tauc gap 13% low and 23% (31 cases, and 1 with no value). Over amorphous materials of all sorts, they were 1% high and 2% for 50 bond lengths, and 1% high and 13% for 53 coordination numbers. No formation energy or thermal conductivity was compared.", "properties": {"density": {"bar": "met", "least_change_taken_as_resolved": "12%"}, "Young's modulus": {"bar": "missed, with an error in a change of 21% (23% among films), against a bar of 11% and 64% for predicting no change", "least_change_taken_as_resolved": "26%"}, "refractive index": {"bar": "missed, with an error in a change of 4.1% among films, against a bar of 3.5% and 19% for predicting no change", "least_change_taken_as_resolved": "7%"}, "dielectric constant κ": {"bar": "missed, with an error in a change of 37% (45% among films), against a bar of 15% and 90% for predicting no change", "least_change_taken_as_resolved": "57%"}, "mean bond length": {"bar": "missed, with an error in a change of 2.7% among films, against a bar of 2% and 22% for predicting no change", "least_change_taken_as_resolved": "4%"}, "mean coordination number": {"bar": "missed, with an error in a change of 13% (15% among films), against a bar of 10% and 69% for predicting no change", "least_change_taken_as_resolved": "17%"}}}, "atoms_in_the_cell": {"In": 22, "O": 55, "Zn": 22}, "density_g_per_cm3": 6.439, "youngs_modulus_gpa": 107.0, "mean_coordination": 4.864, "mean_bond_length_angstrom": 2.076, "formation_energy_ev_per_atom": -1.679, "bulk_modulus_gpa": 121.642, "shear_modulus_gpa": 39.53, "failures": [], "structure_from_the_learned_potential": {"cubic_cell_side_angstrom": 10.783, "positions_angstrom": {"In": [[0.541, 10.716, 6.669], [3.603, 0.929, 8.421], [5.046, 0.344, 5.361], [9.902, 7.383, 6.864], [7.567, 0.334, 2.924], [4.374, 6.187, 4.759], [5.5, 4.044, 7.234], [4.82, 9.028, 2.682], [8.331, 1.738, 5.988], [10.208, 2.386, 3.156], [0.857, 8.373, 9.468], [6.033, 9.171, 10.283], [9.594, 5.538, 2.109], [2.083, 4.213, 2.138], [10.031, 8.355, 3.88], [2.153, 7.404, 1.892], [2.214, 0.117, 3.539], [3.964, 6.538, 10.054], [8.868, 4.05, 7.926], [7.696, 5.042, 4.76], [7.751, 9.75, 7.229], [10.533, 10.399, 1.072]], "O": [[9.203, 5.509, 6.414], [6.046, 9.577, 4.333], [3.817, 10.251, 6.891], [3.821, 3.18, 2.293], [7.036, 5.051, 8.547], [0.342, 6.968, 5.113], [5.555, 7.121, 3.251], [3.157, 5.839, 3.029], [8.341, 2.439, 9.188], [8.33, 4.604, 0.705], [6.054, 1.468, 3.843], [0.096, 7.182, 2.222], [8.644, 8.644, 5.529], [3.317, 7.236, 6.174], [5.335, 7.776, 8.773], [8.336, 6.927, 3.324], [5.126, 2.342, 8.37], [5.871, 2.366, 0.341], [10.471, 1.266, 10.546], [5.194, 5.172, 0.268], [6.423, 4.393, 3.117], [0.586, 8.788, 7.44], [1.679, 4.486, 6.459], [10.398, 6.666, 9.381], [0.11, 3.753, 9.15], [3.195, 1.36, 4.91], [3.038, 2.184, 10.271], [7.286, 10.512, 9.271], [9.106, 9.567, 2.396], [3.724, 0.042, 2.025], [4.075, 8.074, 0.821], [8.543, 1.941, 1.778], [7.318, 7.45, 0.131], [7.245, 3.524, 6.196], [10.021, 2.935, 6.432], [1.575, 1.282, 7.882], [2.57, 7.41, 8.756], [6.31, 6.371, 5.811], [4.388, 4.128, 5.374], [9.097, 0.983, 4.279], [9.399, 0.295, 7.308], [0.809, 9.851, 4.817], [4.33, 10.348, 9.794], [6.694, 0.579, 6.604], [9.401, 4.305, 3.797], [4.025, 4.949, 8.496], [9.864, 9.463, 10.057], [0.752, 0.931, 2.356], [1.452, 9.126, 0.59], [2.212, 5.766, 0.424], [6.506, 9.717, 1.548], [8.175, 7.909, 8.051], [0.162, 4.033, 1.245], [2.807, 8.737, 3.481], [1.144, 3.501, 3.929]], "Zn": [[7.022, 5.527, 10.435], [4.256, 1.672, 1.172], [5.074, 3.078, 3.779], [4.497, 3.545, 10.033], [3.882, 8.524, 7.658], [6.606, 1.582, 9.47], [6.989, 7.902, 4.645], [0.598, 5.235, 10.269], [6.634, 6.77, 7.713], [2.598, 5.834, 7.443], [7.724, 8.143, 1.888], [0.861, 3.063, 7.457], [7.058, 3.248, 1.638], [5.094, 5.542, 2.137], [1.193, 2.234, 10.008], [9.208, 0.51, 9.26], [0.05, 4.804, 5.242], [1.907, 8.151, 5.21], [3.167, 9.892, 0.386], [9.344, 2.915, 0.107], [2.607, 3.206, 5.181], [8.878, 7.799, 9.885]]}}, "structure_relaxed_by_dft": {"cubic_cell_side_angstrom": 10.77, "positions_angstrom": {"In": [[0.526, 10.719, 6.649], [3.598, 0.938, 8.415], [5.036, 0.35, 5.37], [9.893, 7.365, 6.884], [7.569, 0.343, 2.9], [4.371, 6.178, 4.75], [5.5, 4.05, 7.22], [4.811, 9.015, 2.692], [8.32, 1.732, 5.981], [10.199, 2.39, 3.149], [0.855, 8.367, 9.452], [6.028, 9.166, 10.279], [9.584, 5.537, 2.101], [2.086, 4.203, 2.121], [10.018, 8.344, 3.89], [2.156, 7.395, 1.885], [2.206, 0.112, 3.535], [3.961, 6.533, 10.038], [8.864, 4.048, 7.909], [7.694, 5.038, 4.752], [7.729, 9.738, 7.221], [10.513, 10.382, 1.072]], "O": [[9.181, 5.504, 6.405], [5.998, 9.547, 4.368], [3.808, 10.245, 6.896], [3.837, 3.192, 2.275], [7.036, 5.039, 8.536], [0.342, 6.953, 5.128], [5.556, 7.109, 3.239], [3.151, 5.831, 3.023], [8.329, 2.441, 9.16], [8.331, 4.606, 0.699], [6.066, 1.457, 3.849], [0.104, 7.174, 2.231], [8.635, 8.636, 5.532], [3.326, 7.229, 6.166], [5.329, 7.779, 8.771], [8.335, 6.907, 3.334], [5.117, 2.347, 8.345], [5.868, 2.357, 0.336], [10.463, 1.254, 10.535], [5.187, 5.17, 0.264], [6.423, 4.389, 3.116], [0.589, 8.797, 7.429], [1.671, 4.478, 6.458], [10.377, 6.654, 9.308], [0.089, 3.749, 9.135], [3.197, 1.355, 4.904], [3.038, 2.194, 10.26], [7.282, 10.496, 9.261], [9.093, 9.553, 2.4], [3.726, 0.042, 2.035], [4.076, 8.068, 0.814], [8.537, 1.94, 1.767], [7.302, 7.44, 0.144], [7.238, 3.521, 6.186], [10.015, 2.922, 6.407], [1.567, 1.272, 7.893], [2.56, 7.404, 8.749], [6.289, 6.345, 5.814], [4.384, 4.118, 5.366], [9.088, 0.979, 4.267], [9.376, 0.29, 7.296], [0.798, 9.837, 4.805], [4.347, 10.373, 9.804], [6.674, 0.586, 6.607], [9.393, 4.298, 3.785], [4.031, 4.956, 8.482], [9.852, 9.436, 10.054], [0.746, 0.925, 2.356], [1.45, 9.112, 0.594], [2.212, 5.756, 0.415], [6.496, 9.715, 1.558], [8.157, 7.904, 8.045], [0.165, 4.023, 1.24], [2.8, 8.722, 3.479], [1.154, 3.486, 3.911]], "Zn": [[7.016, 5.521, 10.418], [4.256, 1.662, 1.167], [5.074, 3.065, 3.777], [4.5, 3.55, 10.022], [3.877, 8.51, 7.639], [6.596, 1.578, 9.446], [6.975, 7.891, 4.658], [0.602, 5.229, 10.237], [6.622, 6.765, 7.71], [2.587, 5.831, 7.432], [7.7, 8.127, 1.906], [0.857, 3.05, 7.452], [7.046, 3.253, 1.625], [5.091, 5.522, 2.132], [1.192, 2.226, 10.0], [9.198, 0.511, 9.249], [0.051, 4.799, 5.231], [1.905, 8.144, 5.219], [3.162, 9.889, 0.384], [9.337, 2.915, 0.091], [2.607, 3.209, 5.171], [8.855, 7.782, 9.874]]}}, "run_times": ["melt and quench on the learned potential PET-MAD-S 1.6 (with VASP's single points, to correct its pressure), 6 runs (99 atoms): 1,828 to 5,951 s each on 16 vCPUs (AMD EPYC, Intel Xeon).", "r²SCAN+rVV10 relaxation in VASP, 6 runs (99 atoms): 736 to 3,564 s each on 16 vCPUs (AMD EPYC, Intel Xeon).", "r²SCAN response to a field in VASP, 4 runs (99 atoms): 2,212 to 4,631 s each on 16 vCPUs (AMD EPYC, Intel Xeon).", "r²SCAN response to a field in VASP (again, by damped steps, as the Born charges had missed their sum rule) (99 atoms): 7,559 s on 16 vCPUs (AMD EPYC).", "r²SCAN+rVV10 force constants in VASP, 4 runs (99 atoms): 1,442 to 2,506 s each on 16 vCPUs (AMD EPYC, Intel Xeon).", "r²SCAN+rVV10 elastic constants in VASP, 5 runs (99 atoms): 2,364 to 4,669 s each on 16 vCPUs (AMD EPYC).", "HSE06 levels in VASP, 4 runs (99 atoms): 217 to 400 s each on 16 vCPUs (AMD EPYC, Intel Xeon).", "r²SCAN optical spectrum in VASP, 4 runs (99 atoms): 1,477 to 2,741 s each on 16 vCPUs (AMD EPYC, Intel Xeon).", "r²SCAN+rVV10 elastic constants in VASP, with no result: 3,139 s on 16 vCPUs (AMD EPYC)."]}